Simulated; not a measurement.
{"formula": "Rb3NaTiO4", "space_group": "P2_1/c", "property": "surface energy and band edges", "of": {"face": "(1 0 -1)", "termination": "Na, with Rb at 0.49 Å beneath it as cut"}, "method": {"name": "r²SCAN on a slab, with HSE06 for the band edges that are marked so", "program": "dft", "known_error": "In our tests on ten faces, ionisation energies were on average 0.4 eV off in HSE06 and 0.8 in r²SCAN, and up to 1.1 and 1.7 too low (MgO), and seven faces' affinities 0.3 and 0.4 eV off on average, and up to 0.9 and 1.2; the surface energy is untested."}, "notes": ["The band edges are the crystal's own, and leave out the face's states in the gap.", "The cut breaks 15.7 Rb–O (2.79 to 3.00 Å) and 5.2 Na–O (2.31 to 2.40 Å) bonds per nm², for the two new faces together.", "The slab is bare and stoichiometric. A learned potential (PET-OMat) chose its cut and starting positions, from which r²SCAN relaxed it, with its middle held. A reconstruction may have been missed.", "The remaining notes are on the crystal's structure and ground state.", "In a wide-gap oxide of Ti, V, Nb, Ta, Mo or W, the gap in r²SCAN is typically 0 to 15% below the measured edge of absorption, by our tests."], "caution": "Some of these results are doubtful; see the notes after them.", "structure": {"cell": {"a": 10.734, "b": 6.391, "c": 10.872, "beta": 112.67}, "sites": [["Rb", "4e", 0.0359, 0.1552, 0.168], ["Rb", "4e", 0.3187, 0.6227, 0.8921], ["Rb", "4e", 0.4587, 0.1188, 0.8121], ["Na", "4e", 0.1273, 0.6114, 0.1079], ["Ti", "4e", 0.241, 0.137, 0.9846], ["O", "4e", 0.1117, 0.1596, 0.4601], ["O", "4e", 0.2088, 0.0232, 0.8212], ["O", "4e", 0.2326, 0.5732, 0.5968], ["O", "4e", 0.4098, 0.249, 0.546]], "relaxed_in": "r²SCAN", "starting_structure": "a calculated one from the Materials Project", "slab": {"atoms": 108, "thickness_A": 27.0, "surface_cell": {"a": 6.39, "b": 11.98, "gamma": 90.0}}}, "values": {"surface_energy_J_per_m2": 0.6, "ionisation_energy_eV": 4.0, "electron_affinity_eV": 0.0, "ionisation_energy_hse06_eV": 4.72, "electron_affinity_hse06_eV": -0.15, "gap_at_face_eV": 2.91, "filled_surface_states_above_valence_top_eV": 0.39, "empty_surface_states_below_conduction_bottom_eV": 0.7, "tensile_surface_stress_averaged_over_directions_N_per_m": 0.5, "outer_atoms_move_out_from_slab_middle_A": {"Na": -0.33}}, "ground_state": {"method": "r²SCAN", "program": "dft", "energy_above_hull_meV_per_atom": 0, "magnetic_order": "none"}, "notes_on_the_results": {"notes": ["The lowest of the face's empty states lies only 0.70 eV under the vacuum level, and so may reach well outside the face."]}, "run_times": {"this_property": ["The learned potential PET-OMat, first guess at the structure, which DFT may not use (36 atoms): 9 s on 4 vCPUs (AMD EPYC).", "The learned potential PET-OMat, screening and relaxations of candidate slabs, 4 runs: from 2.1 min (at most 128 atoms, 1 face) to 12 min (at most 128 atoms, 13 faces) on 16 vCPUs, summing to 26 min.", "r²SCAN relaxation in a fixed cell, 9 runs (6 k-points, cell with vacuum): from 24 s (72 atoms, 6 steps) to 78 s (72 atoms, 7 steps) on 16 vCPUs, summing to 7.0 min.", "r²SCAN single point, 16 runs: from 7 s (36 atoms, 24 k-points) to 77 s (108 atoms, 8 k-points, cell with vacuum) on 16 vCPUs, summing to 8.4 min.", "r²SCAN single point with band energies, 4 runs (108 atoms, 8 k-points, cell with vacuum): from 77 s (bands at 14 k-points) to 1.8 min (bands at 17 k-points) on 16 vCPUs (AMD EPYC), summing to 6.1 min.", "r²SCAN single point with band energies, 2 runs (36 atoms, 12 k-points, bands at 1 k-point): 26 to 41 s each on 4 vCPUs (Intel Xeon).", "HSE06 single point with band energies (36 atoms, 12 k-points, bands at 1 k-point): 69 s on 32 vCPUs (Intel Xeon).", "HSE06 single point, 4 runs (72 atoms, 4 k-points, cell with vacuum): 73 s to 5.8 min each on 16 vCPUs, summing to 10 min.", "Together these used 16 vCPU-hours.", "These runs were for 5 cuts of its faces together."]}}